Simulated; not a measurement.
{"formula": "SrPt5", "space_group": "P6/mmm", "property": "phonon-limited electrical resistivity", "method": {"name": "Harmonic phonons and their coupling to the electrons by linear response in r²SCAN, without spin–orbit coupling, and then the Boltzmann equation, whose result our own script scales to the converged plasma energy", "program": "dft", "known_error": "In our tests it gave 0.35 to 1.6 times the measured resistivities of 37 compounds, and typically 0.85 times."}, "notes": ["The mesh of phonons stands for a supercell 13 Å wide. The electrons' smearing of 0.4 eV, with which the phonons were calculated, can hide a weak charge-density wave. For the sums over the Fermi surface, the phonons and their coupling were interpolated onto a much denser mesh.", "The resistivity that is given without an axis is the inverse of the conductivity's mean over directions, the mean free path is a mean too, and the plasma energy a root mean square.", "Spin–orbit coupling is left out, which may matter with Pt.", "In our tests on 20 superconductors, λ in r²SCAN was typically 1.5 times the value inferred from experiment."], "caution": "Some of these results are doubtful; see the notes after them.", "structure": {"cell": {"a": 5.447, "c": 4.362}, "sites": [["Sr", "1a", 0, 0, 0], ["Pt", "2c", "1/3", "2/3", 0], ["Pt", "3g", 0.5, 0, 0.5]], "relaxed_in": "r²SCAN", "starting_structure": "a measured one from the Crystallography Open Database"}, "values": {"resistivity_300K_microohm_cm": 17, "resistivity_by_axis_300K_microohm_cm": {"a": 20, "c": 14}, "resistivity_rise_300K_percent_per_K": 0.35, "resistivity_77K_microohm_cm": 3.6, "resistivity_of_8nm_wire_along_best_of_three_axes_300K_microohm_cm": 20, "current_weighted_mean_free_path_300K_nm": 8.1, "drude_lifetime_300K_fs": 12, "electronic_thermal_conductivity_by_wiedemann_franz_300K_W_per_m_K": 42, "plasma_energy_eV": 4.8, "plasma_energy_by_axis_eV": {"a": 4.5, "c": 5.5}, "root_mean_square_fermi_speed_1e6_m_per_s": 0.57, "states_of_both_spins_at_fermi_level_per_eV_per_atom": 0.51, "electron_phonon_coupling_lambda": 0.33, "transport_electron_phonon_coupling": 0.36, "phonon_energy_below_which_half_of_the_transport_coupling_lies_meV": 9.9, "phonon_energy_below_which_half_of_the_resistivity_at_77K_lies_meV": 9.6}, "ground_state": {"method": "r²SCAN", "program": "dft", "energy_above_hull_meV_per_atom": 0, "magnetic_order": "none"}, "notes_on_the_results": {"notes": ["In μΩ cm, the resistivity is 1207 times the transport coupling, λ_tr, over the square of the plasma energy in eV, times 0.98 for how fully 300 K excites the phonons, and times 0.96 for the rest: the current favours the states that scatter least, and the bands change within kT of the Fermi level. The rise with temperature and the value at 77 K are by Ziman's formula, which at 77 K lay 10 to 80% above the full Boltzmann equation in our tests.", "The wire is a square one along c, the best of three directions at right angles, whose walls scatter every electron diffusely. Wires in other directions may differ: in our two tests on cubic metals, they gave up to 7% more in NiAl, and about twice as much in ReO₃.", "The mean free path isn't scaled to the converged plasma energy, and its convergence with the mesh for the Fermi surface wasn't checked. With an eighth of the points on the mesh for the Fermi surface, the resistivity comes out within 1%, and the wire's differs by 1%. The full mesh's density of states is within 3% of the converged one. The phonons' own mesh wasn't refined. The phonons were calculated directly at none of the wavevectors that would double the primitive cell, so an instability there could be missed."]}, "run_times": {"this_property": ["r²SCAN single point, 2 runs (6 atoms): 9 s (150 k-points) and 19 s (972 k-points) on 4 vCPUs (Intel Xeon).", "r²SCAN relaxation (6 atoms, 441 k-points, 4 steps): 16 s on 4 vCPUs (Intel Xeon).", "r²SCAN DFPT electron–phonon coupling with its ground state, Boltzmann resistivity and Eliashberg equations (6 atoms, 9×9×9 k-mesh, 3×3×3 q-mesh, 20×20×20 fine k- and q-mesh): 5.4 min on 60 vCPUs (Intel Xeon).", "Together these used 5.4 vCPU-hours."]}}